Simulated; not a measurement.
{"formula": "Ti6Bi2As", "space_group": "P-62m", "property": "magnetic ground state among collinear orders", "method": {"name": "r²SCAN", "program": "dft", "known_error": "On metals with no moment on V to Ni or in an f shell in our tests, it told rightly whether a magnet has a net moment or is an antiferromagnet in 4 of 7, gave moments to 7 of 18 that have no magnetic order, and made weak magnets' moments several times too large. Its competing phases and elements may have used any of our builds. Put on one zero, their energies agreed within 0.13 meV per atom in nine of ten, but about one magnetic run in fifty ended in another state."}, "notes": ["The values leave out spin–orbit coupling."], "values": {"magnetic_order": "none", "kind_of_order_is_decided_in_this_method": true, "net_moment_μB_per_formula_unit": 0.0}, "structure": {"cell": {"a": 7.265, "c": 3.674}, "sites": [["Ti", "3f", 0.2388, 0, 0], ["Ti", "3g", 0.6308, 0, 0.5], ["Bi", "2c", "1/3", "2/3", 0], ["As", "1b", 0, 0, 0.5]], "relaxed_in": "r²SCAN", "starting_structure": "a calculated one from the Alexandria database"}, "ground_state": {"method": "r²SCAN", "program": "dft", "energy_above_hull_meV_per_atom": 30}, "notes_on_the_results": {"notes": ["No lower state came from starting with parallel or opposed spins."]}}